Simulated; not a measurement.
{"formula": "K7BaY2B15O30", "space_group": "R32", "property": "point defect", "of": {"defect": "Zr on Y's site"}, "method": {"name": "HSE06 supercell at one k-point, with the atoms held where r²SCAN left them after a search in PBEsol, and corrected for its size", "program": "VASP 6.6.1, with our DFT code for the band gap and the permittivities, and pydefect 0.10.1 for the correction"}, "notes": ["Charges from +1 to −1 were calculated, in a supercell of 110 atoms whose images lie 13.0 Å apart. There, at one mean-value k-point, away from Γ, VASP relaxed twelve defect structures with PBEsol, and then, with r²SCAN, the best at each charge that the defect held. A relaxation stops, often at its first step in the second functional, once it is predicted to gain under 4 meV more in the first or 8 meV in the second, and that gain is counted. One that runs out of steps may have up to 50 meV left. The size correction (after Kumagai and Oba) uses a static permittivity of 6.3 to 7.7 by axis.", "Where Zr has a partly filled d or f shell, its levels are less sure, since its structures and spins come from semilocal functionals, and a hybrid too can misplace such a shell.", "Only the nearest neighbours are listed, so longer bonds may be left out.", "The remaining notes are on the crystal's structure and ground state.", "The gap in r²SCAN is typically 20 to 30% too narrow, by our tests."], "caution": "Some of these results are doubtful; see the notes after them.", "values": {"host_band_gap_eV": 6.18, "stable_charges": [1, 0], "further_charges_may_be_stable": true, "transition_levels": [{"charges": "+1/0", "above_valence_band_eV": 5.54, "below_conduction_band_eV": 0.64}]}, "structure": {"cell": {"a": 13.005, "c": 15.849}, "sites": [["K", "3a", 0, 0, 0], ["K", "9d", 0.4888, 0, 0], ["K", "9e", 0.4656, 0, 0.5], ["Ba", "3b", 0, 0, 0.5], ["Y", "6c", 0, 0, 0.2685], ["B", "9d", 0.7484, 0, 0], ["B", "18f", 0.0795, 0.544, 0.2874], ["B", "18f", 0.1006, 0.8711, 0.1297], ["O", "18f", 0.005, 0.8167, 0.0756], ["O", "18f", 0.0082, 0.4746, 0.2203], ["O", "18f", 0.0364, 0.5974, 0.3406], ["O", "18f", 0.0367, 0.1455, 0.6314], ["O", "18f", 0.0639, 0.1671, 0.1955]], "relaxed_in": "r²SCAN", "starting_structure": "a measured one from the Crystallography Open Database"}, "ground_state": {"method": "r²SCAN", "program": "our DFT code", "energy_above_hull_meV_per_atom": 4, "magnetic_order": "none"}, "notes_on_the_results": {"notes": ["VASP then ran HSE06 on two of the defect's structures and on the perfect cell, with the atoms held. Those are the states that were stable in r²SCAN or might become so, with any other spin that lay lowest in PBEsol but that neither of the two could hold, and the hybrid hasn't tested any other charge. The valence-band top is the perfect cell's highest level, moved by r²SCAN's step from its k-point to the true top, and the gap of 6.2 eV is HSE06's by our DFT code.", "As the Fermi level rises through the gap, the defect's charge goes from +1 to 0. (+1/0) lies 5.54 eV above the valence-band top and 0.64 eV below the conduction-band bottom. No negative state was found to be stable in the gap (but no starting structure put a second electron into the first one's distortion).", "Counting from the valence-band top, the study from r²SCAN's energies, in the same gap, has (+1/0) at 4.62 eV. That study's energy at a charge of 0 isn't plain r²SCAN's, whose self-interaction tends to spread a carrier. The trapped electron's energy is taken from its orbital, as calculated in the same structure without that carrier. Not all of that study's levels are settled.", "At a charge of +1, it has 6 O at 2.07 to 2.18 Å, where Y had 6 O at 2.22 to 2.33 Å. At a charge of 0, with one unpaired electron and 88% of the atoms' spin on one Zr, it has 6 O at 2.17 to 2.25 Å, where Y had 6 O at 2.22 to 2.33 Å.", "With self-interaction taken out, the study in r²SCAN traps an electron 1.56 eV from the conduction-band bottom, at a charge of 0. Methods can differ by half an eV or more on such a carrier, even on one structure.", "HSE06 often makes so wide a gap too narrow, by a few tenths of an eV or, in the widest, by over 2 eV, so levels may lie further from one edge or both than is given, and one just inside the true gap may be missed."], "on_the_method": {"known_error": "Twenty donors' levels were 0.13 eV from measured ones on average, but the eight deeper than 0.1 eV were 0.3 off and the worst 1.2."}}, "run_times": {"this_property": ["Our DFT code, r²SCAN single point (55 atoms, 3×3×3 k-mesh): 13 s on 16 vCPUs (Intel Xeon).", "Our DFT code, HSE06 single point (55 atoms, 2×2×2 k-mesh): 1.7 min on 16 vCPUs (AMD EPYC).", "Our DFT code, r²SCAN single point with band energies (55 atoms, 32 k-points, bands at 4 k-points): 26 s on 16 vCPUs (Intel Xeon).", "Our DFT code, r²SCAN DFPT Γ-point phonons, permittivity and Born charges with their ground state (55 atoms, 3×3×3 k-mesh, further k-points of its own for the field's response): 8.7 min on 16 vCPUs (Intel Xeon).", "pydefect, finite-size charge corrections, 19 runs: 2 to 3 s each on 4 vCPUs, summing to 39 s.", "Its runs, timed or not, include those on the perfect crystal, and the semilocal search for the defect's structures."]}}